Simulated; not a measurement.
{"formula": "AgZn3InS5", "space_group": "P1", "property": "Pockels effect", "method": {"name": "r²SCAN perturbation theory for χ⁽²⁾, the Raman tensors, the Born charges and the vibrations at Γ, in a clamped cell at 0 K and at low optical frequency", "program": "The DFT code, with our own scripts for combining those by Veithen, Gonze and Ghosez's formula", "known_error": "In our tests on ten bulk crystals with gaps over 1.5 eV in r²SCAN, a main entry was typically 16% from the measured one and 0.6 to 1.3 times it, but three or four times off against films of AlN and GaN, and other entries were rougher."}, "notes": ["r is in Voigt's notation, with x along a, y along b and z normal to both. Symmetry gives the entries that aren't listed, and all change sign in the inverted crystal.", "Each largest value is over all polarisations of the light and directions of the field. The field's sense, which isn't given, is the one that makes r positive, and its parts' signs follow that.", "A field E changes the refractive index n by −n³rE/2.", "The electrons' and the ions' parts are given for the six largest entries only.", "The remaining notes are on the crystal's structure and ground state.", "r²SCAN puts Cu's and Ag's filled d levels too high, so such a compound's gap is typically 0.6 to 1.1 eV too narrow, and can close."], "values": {"largest_r_pm_per_V": 2.61, "largest_n3r_pm_per_V": 36.8, "largest_n3r_over_the_permittivity_along_the_field_pm_per_V": 4.03, "of_the_largest_r": {"light_polarised": "along a", "field": "at θ = 85° from z and φ = 1° from x", "electrons_part_pm_per_V": 1.64, "ions_part_pm_per_V": 0.97, "clamped_permittivity_along_the_field": 9.14, "vibrations_that_give_most": [{"frequency_cm-1": 245, "part_pm_per_V": 0.74, "kinetic_energy": "76% on S and 16% on Zn"}, {"frequency_cm-1": 242, "part_pm_per_V": 0.34, "kinetic_energy": "81% on S and 15% on Zn"}]}, "r_pm_per_V": {"r11": -2.6, "r31": 1.34, "r53": 1.23, "r21": 1.2, "r62": 1.06, "r13": -0.24, "r51": -0.2, "r42": -0.2, "r22": -0.18, "r23": -0.18, "r32": -0.16, "r33": 0.14, "r43": -0.1, "r12": -0.05, "r61": -0.03, "r41": -0.02, "r63": -0.01, "r52": 0.01}, "electrons_parts_pm_per_V": {"r11": -1.63, "r31": 0.69, "r53": 0.68, "r21": 0.57, "r62": 0.56, "r13": -0.2}, "ions_parts_pm_per_V": {"r11": -0.97, "r31": 0.65, "r53": 0.55, "r21": 0.63, "r62": 0.51, "r13": -0.04}, "refractive_indices_for_light_polarised": {"at θ = 64° from z and φ = −86° from x": 2.396, "at θ = 27° from z and φ = 113° from x": 2.399, "at θ = 83° from z and φ = 8° from x": 2.417}}, "structure": {"cell": {"a": 6.433, "b": 6.788, "c": 10.397, "alpha": 70.84, "beta": 89.95, "gamma": 89.91}, "sites": [["Ag", "1a", 0, 0, 0], ["Ag", "1a", 0.498, 0.5224, 0.6046], ["Zn", "1a", 0.0013, 0.1942, 0.5921], ["Zn", "1a", 0.4951, 0.9396, 0.7926], ["Zn", "1a", 0.4966, 0.3366, 0.0077], ["Zn", "1a", 0.496, 0.1272, 0.4069], ["Zn", "1a", 0.9893, 0.3921, 0.2111], ["Zn", "1a", 0.9945, 0.8012, 0.4052], ["In", "1a", 0.4966, 0.7371, 0.1987], ["In", "1a", 0.9962, 0.603, 0.803], ["S", "1a", 0.3585, 0.8151, 0.3969], ["S", "1a", 0.3602, 0.1768, 0.5982], ["S", "1a", 0.3605, 0.3867, 0.2072], ["S", "1a", 0.3802, 0.6019, 0.8181], ["S", "1a", 0.3932, 0.0177, 0.9891], ["S", "1a", 0.8579, 0.9498, 0.785], ["S", "1a", 0.8591, 0.3456, 0.0143], ["S", "1a", 0.8622, 0.1266, 0.4004], ["S", "1a", 0.8807, 0.7168, 0.2165], ["S", "1a", 0.8926, 0.5239, 0.596]], "relaxed_in": "r²SCAN", "starting_structure": "a calculated one from the Materials Project"}, "ground_state": {"method": "r²SCAN", "program": "dft", "energy_above_hull_meV_per_atom": 15, "magnetic_order": "none"}, "notes_on_the_results": {"notes": ["The electrons' response keeps r²SCAN's own gap, which is about 1.7 eV on its k-mesh, though a mesh can miss the band edges. The cell is clamped, as above its acoustic resonances, so the part that a piezoelectric strain adds is left out.", "The product n³r is largest for about the same light and field as r.", "The ratio of n³r to the clamped permittivity along the field is largest for about the same light and field as r."]}, "run_times": {"this_property": ["r²SCAN DFPT Raman tensors and χ⁽²⁾ with their ground state (20 atoms, 48 k-points, 168-point k-mesh for the density and further k-points of its own for the field's response): 33 min on 16 vCPUs (AMD EPYC).", "r²SCAN DFPT Γ-point phonons, permittivity and Born charges with their ground state (20 atoms, 36 k-points, further k-points of its own for the field's response): 11 s on one H100 GPU.", "Together these used 8.8 vCPU-hours and 11 s of an H100."]}}